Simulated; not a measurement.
{"formula": "C7H3Br2NO", "space_group": "P-1", "property": "band gap", "method": {"name": "HSE06, without phonons or spin–orbit coupling, but for the values that name the coupling", "program": "dft", "known_error": "In our tests on crystals of molecules or rare-gas atoms, HSE06's gap was 2 to 4.6 eV narrower than our G₀W₀'s and 3.8 narrower than one measured band gap, though 0.3 above one edge of absorption."}, "notes": ["HSE06's band edges were sought on its k-mesh, at points where the ground state's bands lie at or near their edges, and where its own levels pointed to a narrower gap. So a place that symmetry doesn't fix is usually taken from those bands, and is only rough.", "Coordinates of k are in the reciprocal axes of the conventional cell."], "values": {"band_gap_eV": 4.28, "gap_type": "indirect", "valence_top_at": "zone-boundary point k = (0.5, −0.5, 0)", "conduction_bottom_at": "near k = (0.22, 0.11, −0.18)", "least_direct_gap_eV": 4.34, "least_direct_gap_at": "near k = (0.2, 0, −0.11)", "band_gap_with_spin_orbit_eV": 4.28}, "structure": {"cell": {"a": 8.075, "b": 9.014, "c": 11.551, "alpha": 95.13, "beta": 108.1, "gamma": 106.93}, "sites": [["C", "2i", 0.1205, 0.2348, 0.4469], ["C", "2i", 0.1239, 0.4159, 0.62], ["C", "2i", 0.1595, 0.1043, 0.4073], ["C", "2i", 0.1648, 0.2846, 0.5745], ["C", "2i", 0.2327, 0.6222, 0.0715], ["C", "2i", 0.2426, 0.0208, 0.4907], ["C", "2i", 0.247, 0.2038, 0.6606], ["C", "2i", 0.2635, 0.4905, 0.0193], ["C", "2i", 0.2611, 0.6566, 0.1964], ["C", "2i", 0.2842, 0.0738, 0.6177], ["C", "2i", 0.3306, 0.3968, 0.0997], ["C", "2i", 0.3288, 0.5603, 0.2736], ["C", "2i", 0.3655, 0.4302, 0.2255], ["C", "2i", 0.3673, 0.601, 0.4028], ["H", "2i", 0.0544, 0.2969, 0.3812], ["H", "2i", 0.1832, 0.5213, 0.8507], ["H", "2i", 0.2344, 0.7575, 0.2347], ["H", "2i", 0.2793, 0.2424, 0.7589], ["H", "2i", 0.3279, 0.8435, 0.5116], ["H", "2i", 0.4212, 0.3585, 0.2866], ["O", "2i", 0.2303, 0.4489, 0.8987], ["O", "2i", 0.2762, 0.8958, 0.4458], ["N", "2i", 0.0923, 0.5206, 0.6632], ["N", "2i", 0.4003, 0.6404, 0.508], ["Br", "2i", 0.0964, 0.0307, 0.2357], ["Br", "2i", 0.1502, 0.7547, 0.9655], ["Br", "2i", 0.3666, 0.2158, 0.0306], ["Br", "2i", 0.3891, 0.9585, 0.731]], "relaxed_in": "r²SCAN+rVV10", "starting_structure": "a measured one from the Crystallography Open Database"}, "ground_state": {"method": "r²SCAN+rVV10", "program": "dft", "energy_above_hull_meV_per_atom": 332, "band_gap_eV": 3.51, "magnetic_order": "none"}, "notes_on_the_results": {"notes": ["Spin–orbit coupling doesn't change the gap in r²SCAN on this structure, and so is taken not to change HSE06's."]}, "run_times": {"this_property": ["HSE06 single point with band energies (56 atoms, 12 k-points, bands at 8 k-points): 60 s on 32 vCPUs (Intel Xeon).", "r²SCAN single point, 2 runs (56 atoms): 15 s (18 k-points) and 37 s (60 k-points) on 16 vCPUs (Intel Xeon).", "r²SCAN single point with band energies, 2 runs (56 atoms, 18 k-points): 48 s (bands at 60 k-points) and 56 s (bands at 96 k-points) on 16 vCPUs (Intel Xeon).", "r²SCAN+SOC single point with band energies (56 atoms, 18 k-points, with a search for the band edges over many further k-points): 88 s on 16 vCPUs (Intel Xeon).", "Together these used 97 vCPU-minutes.", "Of these, the runs added for a study of the band edges with spin–orbit coupling (methods run: r²SCAN, r²SCAN+SOC) used 65 vCPU-minutes.", "A calculation may also rest on runs that weren't added for it."]}}